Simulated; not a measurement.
{"formula": "ZrNiPtZn", "space_group": "I-4m2", "property": "magnetic moments under pressure", "method": {"name": "r²SCAN, from cells of slightly less and more volume with the shape and atoms relaxed, at 0 K", "program": "dft", "known_error": "In our tests of r²SCAN on three strongly magnetic metals, the net moment's fall with pressure was within 12% of the measured one in two of them, but three times too small in YFe₂, and in 29 crystals whose d ln m/d ln V was 1 or more, another meta-GGA found no magnetic order in half, and typically differed by a factor of two in the rest."}, "notes": ["The values leave out spin–orbit coupling."], "caution": "The crystal's structure or ground state is in some doubt; see the notes after the results.", "structure": {"cell": {"a": 4.041, "c": 7.426}, "sites": [["Zr", "2a", 0, 0, 0], ["Ni", "2c", 0, 0.5, 0.25], ["Pt", "2d", 0, 0.5, 0.75], ["Zn", "2b", 0, 0, 0.5]], "relaxed_in": "r²SCAN", "starting_structure": "a calculated one from the Alexandria database"}, "values": {"log_moment_slope_with_log_volume": 8.66, "hydrostatic_bulk_modulus_GPa": 164}, "ground_state": {"method": "r²SCAN", "program": "dft", "energy_above_hull_meV_per_atom": 71, "magnetic_order": "antiferromagnetic", "kind_of_order_is_decided_in_this_method": false}, "notes_on_the_results": {"notes": ["With 2% less and more volume (steps of 0.02 in ln V), and the shape and atoms relaxed, in the same magnetic order, the pressure changes by +3.43 and −3.14 GPa, which is a bulk modulus of 164 GPa. Each 1% of volume changes a by 0.48% and c by 0.04%.", "The integral of the spin density's size, which is 0.13 μB per atom, changes by −18.80% when squeezed and by +15.82% when stretched, so d ln m/d ln V is 8.66.", "The remaining notes are on the crystal's structure and ground state.", "The magnetic order is undecided, since the lowest states are too close to rank with confidence. DFT often gives a metal weak moments that the real one lacks, so this one's may not be real."]}, "run_times": {"this_property": ["r²SCAN relaxation in a fixed cell, 5 runs (8 atoms, 720 k-points, spin-polarised, 1 step): 16 to 39 s each on 16 vCPUs, summing to 2.5 min."]}}